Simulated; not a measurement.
{"formula": "Sr2CuTaS5", "space_group": "Cmc2_1", "property": "electric field gradients and quadrupole couplings", "method": {"name": "r²SCAN", "program": "dft", "known_error": "In our tests on 74 crystals, 83 quadrupole couplings of various elements lay typically 10% from the measured ones, and within 25% four times in five, though small ones can be far off."}, "notes": ["The gradients are for atoms at rest. Vzz is the tensor's principal value of largest size. A coupling is the size of eQVzz/h, for the isotope's tabulated quadrupole moment Q (Stone, IAEA, INDC(NDS)-0833, 2021). A site's number counts its element's sites in the structure's order.", "Spin–orbit coupling is left out, which can move the gradients at and beside Ta. In our tests it moved some heavy elements' by next to nothing, and Bi's in Bi₂Se₃ by over half.", "The remaining notes are on the crystal's structure and ground state.", "r²SCAN puts Cu's and Ag's filled d levels too high, so such a compound's gap is typically 0.6 to 1.1 eV too narrow, and can close."], "caution": "Some of these results are doubtful; see the notes after them.", "values": {"sites": {"Sr1": {"Vzz_1e21_V_per_m2": 7.64, "asymmetry": 0.87, "isotope": "87Sr", "quadrupole_coupling_size_MHz": 56.4, "highest_NQR_line_MHz": 8.79}, "Sr2": {"Vzz_1e21_V_per_m2": 4.37, "asymmetry": 0.26, "isotope": "87Sr", "quadrupole_coupling_size_MHz": 32.2, "highest_NQR_line_MHz": 5.35}, "Cu": {"Vzz_1e21_V_per_m2": -4.37, "asymmetry": 0.73, "Vzz_axis": "towards a neighbouring S", "isotope": "63Cu", "quadrupole_coupling_size_MHz": 23.2, "highest_NQR_line_MHz": 12.6}, "Ta": {"Vzz_1e21_V_per_m2": -33.6, "asymmetry": 0.07, "isotope": "181Ta", "quadrupole_coupling_size_MHz": 2572, "highest_NQR_line_MHz": 551}, "S1": {"Vzz_1e21_V_per_m2": -5.81, "asymmetry": 0.16, "isotope": "33S", "quadrupole_coupling_size_MHz": 9.75, "highest_NQR_line_MHz": 4.9}, "S2": {"Vzz_1e21_V_per_m2": -8.59, "asymmetry": 0.39, "isotope": "33S", "quadrupole_coupling_size_MHz": 14.4, "highest_NQR_line_MHz": 7.38}, "S3": {"Vzz_1e21_V_per_m2": 3.23, "asymmetry": 0.51, "isotope": "33S", "quadrupole_coupling_size_MHz": 5.42, "highest_NQR_line_MHz": 2.83}, "S4": {"Vzz_1e21_V_per_m2": 3.36, "asymmetry": 0.73, "isotope": "33S", "quadrupole_coupling_size_MHz": 5.65, "highest_NQR_line_MHz": 3.06}, "S5": {"Vzz_1e21_V_per_m2": 7.13, "asymmetry": 0.36, "isotope": "33S", "quadrupole_coupling_size_MHz": 12.0, "highest_NQR_line_MHz": 6.11}}}, "structure": {"cell": {"a": 3.775, "b": 17.23, "c": 12.03}, "sites": [["Sr", "4a", 0, 0.1108, 0], ["Sr", "4a", 0, 0.1203, 0.3654], ["Cu", "4a", 0, 0.4236, 0.2463], ["Ta", "4a", 0, 0.1972, 0.6686], ["S", "4a", 0, 0.0621, 0.6393], ["S", "4a", 0, 0.2885, 0.0295], ["S", "4a", 0, 0.2984, 0.3109], ["S", "4a", 0, 0.3429, 0.6774], ["S", "4a", 0, 0.4969, 0.4021]], "relaxed_in": "r²SCAN", "starting_structure": "a calculated one from the Alexandria database"}, "ground_state": {"method": "r²SCAN", "program": "dft", "energy_above_hull_meV_per_atom": 69, "magnetic_order": "none"}, "notes_on_the_results": {"notes": ["By Löwdin's projections, Cu's d orbitals hold 9.66 electrons, and dxy + dx²−y² − (dxz + dyz)/2 − dz² is −0.03, with z along the axis of Vzz. These counts move charge from anions to cations, so they compare only between sites with like neighbours, and to about 0.03 electron. A positive imbalance makes Vzz more positive, but uneven p orbitals, which aren't counted, often outweigh it.", "At Sr1, Sr2, Ta, S1, S2, S3, S4 and S5, a coarser mesh of k-points may change the gradient by up to a quarter, or by 0.04 × 10²¹ V/m² where it is small.", "Where the asymmetry is near 1, Vzz's sign and axis say little."]}, "run_times": {"this_property": ["r²SCAN single point with electric field gradients, 2 runs (18 atoms): 23 s (240 k-points) and 41 s (480 k-points) on 16 vCPUs (AMD EPYC).", "r²SCAN single point (18 atoms, 240 k-points): 31 s on 16 vCPUs (AMD EPYC).", "Together these used 25 vCPU-minutes."]}}